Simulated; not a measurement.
{"formula": "Ba3MgAu3", "space_group": "C2/m", "property": "relaxed structure and formation energy", "method": {"name": "r²SCAN", "program": "dft", "known_error": "On alloys and other crystals with few anions or none in our tests, it missed measured formation enthalpies by 0.05 eV per atom and volumes by 1.5% on average. Its competing phases and elements may have used any of our builds. Put on one zero, their energies agreed within 0.13 meV per atom in nine of ten, but about one magnetic run in fifty ended in another state."}, "notes": ["A learned potential took the relaxation's first steps, and DFT finished it. No distortion of lower symmetry was looked for, except any that an order of spins or orbitals brings, so the crystal may be unstable against one.", "The values with spin–orbit coupling rest on a further run, with no atom moved. All the others leave it out.", "The hull is built from a list of measured and predicted phases of these elements, in the same method. Most of those were relaxed by a learned potential and then loosely by DFT, which in a few left the potential's cell as it was.", "In our tests the cohesive energies of 22 transition metals missed by 0.4 eV per atom on average, and a compound carries its elements' errors in proportion.", "The states at the Fermi level are averaged over about 0.1 eV.", "A label such as Ba1 counts that element's sites, in the structure's order.", "The formation energy is relative to bcc Ba, hcp Mg and fcc Au.", "Our list of phases has no other structure of this formula, so none was compared."], "values": {"formation_energy_eV_per_atom": -0.683, "energy_above_hull_meV_per_atom": 18, "cohesive_energy_eV_per_atom": 3.27, "band_gap_eV": 0.0, "states_at_fermi_level_per_eV_per_atom": 0.66, "unenhanced_sommerfeld_coefficient_mJ_per_K2_per_mol_of_atoms": 1.55, "density_g_per_cm3": 7.58, "volume_Å3_per_atom": 32.16, "magnetic_order": "none", "formation_energy_with_spin_orbit_eV_per_atom": -0.684, "band_gap_with_spin_orbit_eV": 0.0, "states_at_fermi_level_with_spin_orbit_per_eV_per_atom": 0.68, "dimensions_of_bonding": 3, "is_polar": false, "nearest_neighbours_Å": {"Mg–Au": 2.75, "Au–Au": 3.09, "Ba–Au": 3.35}, "neighbours": {"Ba1": "6 Au (2 at 3.36, 2 at 3.42 and 2 at 3.48 Å), 4 Mg (2 at 3.57, 1 at 3.62 and 1 at 3.81 Å) and 3 Ba (1 at 4.03 and 2 at 4.23 Å)", "Ba2": "7 Au at 3.38 to 3.74 Å", "Ba3": "6 Au (5 at 3.35 to 3.44 and 1 at 3.95 Å), 2 Mg at 3.81 Å and 3 Ba (1 at 4.13 and 2 at 4.23 Å)", "Mg": "4 Au (2 at 2.75, 1 at 2.85 and 1 at 3.04 Å), 2 Mg at 3.45 Å and 6 Ba (2 at 3.57, 1 at 3.62 and 3 at 3.81 Å)", "Au1": "3 Mg (2 at 2.75 and 1 at 2.85 Å), 1 Au at 3.22 Å and 5 Ba (2 at 3.42, 1 at 3.44 and 2 at 3.48 Å)", "Au2": "2 Au at 3.09 Å and 7 Ba at 3.35 to 3.74 Å", "Au3": "1 Mg at 3.04 Å, 1 Au at 3.09 Å and 7 Ba (6 at 3.36 to 3.52 and 1 at 3.95 Å)"}, "lowest_mixture_of_other_formulas": [{"formula": "BaAu", "space_group": "Pnma", "share_of_atoms": 0.714, "formation_energy_eV_per_atom": -0.789, "structure_is_from": "the Materials Project"}, {"formula": "BaMg2Au", "space_group": "Cmcm", "share_of_atoms": 0.286, "formation_energy_eV_per_atom": -0.483, "structure_is_from": "OQMD"}], "energy_above_that_mixture_meV_per_atom": 18}, "structure": {"cell": {"a": 12.888, "b": 4.584, "c": 16.326, "beta": 110.98}, "sites": [["Ba", "4i", 0.0162, 0, 0.3818], ["Ba", "4i", 0.0968, 0, 0.9215], ["Ba", "4i", 0.2376, 0, 0.2311], ["Mg", "4i", 0.2594, 0, 0.5813], ["Au", "4i", 0.3665, 0, 0.4559], ["Au", "4i", 0.3875, 0, 0.9227], ["Au", "4i", 0.4511, 0, 0.7571]], "relaxed_in": "r²SCAN", "before_relaxation": {"source": "a calculated one from the Alexandria database", "space_group": "C2/m", "cell": {"a": 12.831, "b": 4.676, "c": 16.444, "beta": 110.77}, "sites": [["Ba", "4i", 0.0178, 0, 0.3831], ["Ba", "4i", 0.0978, 0, 0.9212], ["Ba", "4i", 0.24, 0, 0.2311], ["Mg", "4i", 0.2601, 0, 0.5844], ["Au", "4i", 0.3653, 0, 0.4561], ["Au", "4i", 0.3868, 0, 0.9226], ["Au", "4i", 0.4494, 0, 0.7565]]}}, "notes_on_the_results": {"notes": ["The relaxed crystal is itself among the listed phases, one from Alexandria.", "No lower state came from starting with parallel or opposed spins."]}, "run_times": {"relaxation_and_ground_state": ["The learned potential PET-MAD, first guess at the structure, which DFT may not use (14 atoms): 9 s on 4 vCPUs (Intel Xeon).", "r²SCAN single point, 12 runs (14 atoms): from 10 s (120 k-points, light settings) to 3.1 min (108 k-points, spin-polarised, light settings) on 4 vCPUs, summing to 16 min.", "r²SCAN single point (28 atoms, 60 k-points, spin-polarised, light settings): 53 s on 16 vCPUs (AMD EPYC).", "r²SCAN relaxation (14 atoms, 108 k-points, 5 steps): 32 s on 16 vCPUs (AMD EPYC).", "r²SCAN single point with band energies (14 atoms, 120 k-points, bands at 168 k-points): 57 s on 4 vCPUs (AMD EPYC).", "r²SCAN single point with density of states (14 atoms, 54 k-points, 432-point k-mesh for the density of states): 81 s on 4 vCPUs (Intel Xeon 6975P-C).", "r²SCAN+SOC single point with density of states (14 atoms, 54 k-points, 432-point k-mesh for the density of states): 5 s on one H100 GPU.", "Together these used 97 vCPU-minutes and 5 s of an H100."]}}